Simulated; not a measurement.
{"formula": "Y5GaSe5", "space_group": "C2/m", "property": "band gap", "method": {"name": "HSE06, without phonons or spin–orbit coupling", "program": "dft", "known_error": "In our tests HSE06 closed several narrow gaps, of up to 0.3 eV, and an optical one of 0.75 eV. A zero can also be false where the real crystal has a lower symmetry."}, "notes": ["The calculation keeps the crystal's symmetry, so it could miss a gap that needs orbitals or charges to order, or atoms to pair."], "structure": {"cell": {"a": 12.989, "b": 5.754, "c": 8.146, "beta": 108.41}, "sites": [["Y", "2a", 0, 0, 0], ["Y", "4i", 0.3377, 0, 0.6689], ["Y", "4i", 0.341, 0, 0.1712], ["Ga", "2b", 0, 0.5, 0], ["Se", "2d", 0, 0.5, 0.5], ["Se", "4i", 0.1705, 0, 0.837], ["Se", "4i", 0.1729, 0, 0.3345]], "relaxed_in": "r²SCAN+rVV10", "starting_structure": "a calculated one from the Alexandria database"}, "values": {"band_gap_eV": 0.0}, "ground_state": {"method": "r²SCAN+rVV10", "program": "dft", "energy_above_hull_meV_per_atom": 43, "band_gap_eV": 0.0, "magnetic_order": "none"}, "notes_on_the_results": {"notes": ["The valence and conduction bands overlap, by at least 0.24 eV."]}, "run_times": {"this_property": ["HSE06 single point with band energies (11 atoms, 60 k-points, bands at 10 k-points): 39 s on 16 vCPUs (AMD EPYC)."]}}